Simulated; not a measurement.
{"formula": "IrB3", "space_group": "P-6m2", "property": "orbital make-up of the electronic states", "method": {"name": "r²SCAN, with Löwdin's projections of the states", "program": "our DFT code", "known_error": "In our tests on 61 crystals, our DFT code and VASP agreed within 0.05 eV on a centre and 1 point on a share nine times in ten, but another choice of orbitals often changes a share by 10 to 60% of itself, and typically moves a centre by 0.1 eV, or by 0.3 for an early metal's d and 0.7 for a metal's p."}, "notes": ["Our DFT code projects the states on free atoms' orbitals, made orthogonal by Löwdin's method, and our own script averages over energy, so counts and shares are approximate.", "A shell's centre is the mean energy of the middle 80% of its filled states, over all its element's atoms, and its marks are the means around their 10% and 90% points. Its count includes its share of the bonds, so a formally empty shell has one too.", "Energies are from the Fermi level, and states are counted down to −12 eV, or −17 for B 2p. A shell may have gaps between its marks, so its centre is a mean and needn't be a level. Weight in a distant band can pull a mark far out, and the centre too.", "Densities of states are of both spins, and are converged to about 5%, except beside narrow peaks and in dips. Those at the Fermi level are averaged over about 0.1 eV, so beside a steep edge they take in its tail.", "The rest of the states lies in shells that aren't named, such as most elements' outer s, or in no orbital, as between the atoms. Most metals' empty p shells aren't projected on, so their neighbours' counts and shares take in part of that weight.", "These states are calculated without spin–orbit coupling, which would split Ir 5d."], "values": {"filled_shells": {"Ir 5d": {"electrons_per_atom": 7.7, "centre_eV": -4.45, "lower_mark_eV": -7.8, "upper_mark_eV": -0.7}, "B 2p": {"electrons_per_atom": 2.4, "centre_eV": -6.61, "lower_mark_eV": -12.2, "upper_mark_eV": -2.0}}, "states_at_the_fermi_level_per_eV_per_atom": 0.36, "mean_states_per_eV_per_atom_in_ranges_from_the_fermi_level": {"−1.5 to 0 eV": 0.36, "−0.3 to 0 eV": 0.44, "0 to 0.3 eV": 0.34, "0 to 1.5 eV": 0.26}, "shares_at_the_fermi_level_percent": {"Ir 5d": 62, "B 2p": 31, "the rest": 7}, "states_at_the_fermi_level_per_eV_per_atom_of_its_element": {"Ir 5d": 0.89, "B 2p": 0.15}}, "structure": {"cell": {"a": 2.919, "c": 4.608}, "sites": [["Ir", "1a", 0, 0, 0], ["B", "1b", 0, 0, 0.5], ["B", "2h", "1/3", "2/3", 0.3278]], "relaxed_in": "r²SCAN", "starting_structure": "a calculated one from the Open Quantum Materials Database"}, "ground_state": {"method": "r²SCAN", "program": "our DFT code", "energy_above_hull_meV_per_atom": 132, "magnetic_order": "none"}, "notes_on_the_results": {"notes": ["Within 1.5 eV of the Fermi level the density of states, per eV and atom and averaged over about 0.1 eV, is highest (0.53) at −0.55 eV. It stays above half of that from −0.97 to +0.38 eV. Within 1.5 eV of the Fermi level it is lowest (0.18) at the lower end of that range."]}, "run_times": {"this_property": ["Our DFT code, r²SCAN single point with density of states (4 atoms, 1,568 k-points, 9,464-point k-mesh for the density of states): 18 s on 4 vCPUs (Intel Xeon)."]}}